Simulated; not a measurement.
{"formula": "BaV6S8", "space_group": "R-3", "property": "magnetocrystalline anisotropy and orbital moments", "method": {"name": "r²SCAN with spin–orbit coupling, in the projected form, by second variation, summed by tetrahedra, without the spins' canting", "program": "dft", "known_error": "On 20 ferromagnetic metals in our tests, given their measured structures and orders, it had the measured easy direction for 16 and the anisotropy constant within a factor of two for 10, but another order can reverse its sign. r²SCAN has no unique form for spins that can tilt. On 60 random magnets with small cells, in the DFT code but with smearing, older PAW data and coarser k-meshes, the spin–orbit part in its multicollinear form, which we trust less, differed from the projected form's by a median of 21%, and had the other sign for 6."}, "notes": ["In the calculated order, spins are opposed in half of the V–V pairs at 2.91 Å and in all at 3.16 Å. The real crystal's pattern can be another.", "The anisotropy is for 0 K, and includes the dipolar energy. We haven't tested the orbital moments against measurements.", "The remaining notes are on the crystal's structure and ground state.", "Without a U, r²SCAN can turn an insulating sulfide or selenide with moments into a metal, as r²SCAN did GaV₄S₈ in our tests, though most such metals had no gap in HSE06 either.", "r²SCAN can give a metal moments that are too large, or that the real one lacks, and can choose the wrong order.", "r²SCAN's large moments on V made several metals' volumes over 5% too large in our tests."], "structure": {"cell": {"a": 9.323, "c": 11.518}, "sites": [["Ba", "3a", 0, 0, 0], ["V", "18f", 0.013, 0.1861, 0.3967], ["S", "6c", 0, 0, 0.2581], ["S", "18f", 0.0229, 0.3088, 0.5862]], "relaxed_in": "r²SCAN", "starting_structure": "a calculated one from the Alexandria database"}, "values": {"anisotropy_constant_MJ_per_m3": 0.0081, "anisotropy_energy_meV_per_magnetic_atom": 0.0024, "easy_axis": "c", "direction_is_clear_of_the_k_point_error": false, "orbital_moments_μB": {"spins along c": {"V": -0.023}, "spins along a": {"V": -0.022}}}, "ground_state": {"method": "r²SCAN", "program": "dft", "energy_above_hull_meV_per_atom": 115, "magnetic_order": "antiferromagnetic"}, "notes_on_the_results": {"notes": ["Spin–orbit coupling is added to the collinear state by second variation. In r²SCAN the spin moments within atomic spheres are V ±1.58 μB.", "The easy axis comes out as c. Spins at right angles to it, along a, cost 0.0024 meV per magnetic atom more, so K = 0.008 MJ/m³, to within about 0.057 from the k-points and how they are summed. K is too near its error, so which direction is easier isn't settled.", "In meV per magnetic atom, the energy along a less that along c is made of +0.0170 from spin–orbit coupling in second variation with smearing, +0.0011 from removing the smearing and −0.0157 from the dipolar fields between the atoms (without a sample's shape). Half the change in each element's spin–orbit energy is Ba −0.0029, V +0.0113, S +0.0087. That splits what two elements cause together equally between them, and would add up to the first part if second order were exact.", "Orbital moments are means over a site's atoms, projected on orthogonalised (Löwdin) atomic orbitals, in second variation, and positive where parallel to the atom's spin.", "The dipolar part is summed over the spin density of the run without spin–orbit coupling. It leaves out each atom's field on itself, taking an atom to be all the points that lie nearest to it. With touching spheres as the atoms, it would be −0.0159 meV per magnetic atom, in place of −0.0157.", "In its projected form, r²SCAN sees the spin density only along the direction that is being tested, so a tilt of the spins away from that direction has no exchange field. Symmetry lets the spins cant when they lie along some of these directions. The projected form leaves out the energy of that canting, which can exceed the whole anisotropy, and reverse its sign.", "The finest k-mesh has 1,024 points. The directions' energies are summed on it by tetrahedra, which have no smearing but converge more slowly with the k-mesh. The density, the spin and orbital moments and the elements' shares have a Gaussian smearing of 0.1 eV. The PAW data and the cutoff, of 429 eV, are the defaults of the DFT code."]}, "run_times": {"this_property": ["r²SCAN single point (15 atoms, 128 k-points, spin-polarised): 26 s on 4 vCPUs (Intel Xeon).", "NumPy and SciPy, dipolar sum over the spin density: 7 s on 4 vCPUs (Intel Xeon).", "r²SCAN single point with force-theorem magnetic anisotropy, continued from the converged state (15 atoms, 128 k-points, 1,024-point k-mesh for the non-self-consistent bands, spin-polarised): 4.4 min on 4 vCPUs (Intel Xeon).", "Together these used 20 vCPU-minutes."]}}